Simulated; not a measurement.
{"property": "binding of a point defect to a dislocation", "host": "ZnSe", "host_structure": "zinc-blende", "dislocation": "30° Shockley partial", "burgers_vector": "1/6⟨112⟩, 2.31 Å long", "line": "⟨110⟩", "glide_plane": "{111}", "core": "Zn core", "form": "glide set, unreconstructed", "defect": "interstitial Li", "series": ["Interstitials at the 30° Shockley partial (Zn core) in ZnSe, by defect", "Interstitial Li at the dislocations of ZnSe, by dislocation"], "definition": "The defect's energy in the perfect crystal less that at its best place found at the core, each over the same cell without it, so that a positive value means attraction. The defect is defined by the atoms added and removed, and may take any shape. The main value has the Fermi level at the middle of each method's own gap, and on each side the charge that HSE06 makes stable there, among those found. The cores' own bands keep their filling.", "cell": "A periodic cell of 576 atoms, 16.0 Å long along the line, has two straight dislocations of opposite sign, joined by a ribbon of intrinsic stacking fault. Each lies 19 Å from the nearest other, and the cell was strained to cancel its mean stress, except along the line. The two cores are chemically unlike, and can carry opposite charges, which shifts each one's electrostatic potential. One dislocation takes the defect.", "method": "Plane-wave PAW DFT in our DFT code, at 0 K, with no vibrations or spin–orbit coupling. Every run has a cutoff of 330 eV (the middle of its fade, and below the program's default for many elements), with our DFT code's larger frozen core for Se, and Gaussian smearing of 0.01 eV. r²SCAN relaxed the structures, at its own lattice. The values in HSE06 and a dielectric-dependent r²SCAN hybrid (15.6% exact exchange, which is 1/ε∞ in r²SCAN) are single points on those. Each supercell's energy follows our DFT code's search for lower electronic states, magnetic ones included. The reference is a perfect supercell of 576 atoms with the same length along the line. Forces are under 0.02 eV/Å, at the k-point (¼, ¼, ¼). Charged cells have Kumagai and Oba's correction, with r²SCAN's static permittivity (a mean of 9.5), and the two cells are aligned by the potential at the atoms farthest from the cores. A charge counts only where our own test finds its carriers bound to the defect, and not spread through the cell or along a core. A carrier that only a hybrid's own relaxation would trap is missed.", "search": "At the core the learned potential PET-MAD made 96 relaxations, from unlike hollows and other places and from random leaps. At each charge of the main search another learned potential relaxed 76 starts. In 176 more in all, the interstitial had changed places with a near atom. DFT relaxed 24 structures: the lowest of those, and at other charges its own lowest and some with a bond opened, and some for their likeness to the crystal's best. The perfect crystal was searched likewise, with 6 in DFT.", "known_errors": "This kind of calculation missed its small check against measurements. In Si, r²SCAN binds neutral O 44% and neutral B 90% more strongly than measured, and neutral Au 53% more weakly, though measurements average over sites. A weaker check of sites, mostly against images of nitride alloys, passed with 9 of 10: in eight cases in GaN, AlN and diamond (four from one experiment) r²SCAN puts the solute on the observed side of the core, as its size alone would, and in GaN it picks the dislocation that gathers more Al, but not the one that gathers more Mg. Binding energies in other hosts, and the charge levels, are unchecked. In 15 repeats, a cell with 1.8 times the atoms changed r²SCAN's binding by 0.025 eV (3%) on average, and by up to 0.08 eV (20%) for a charged dopant in GaAs. In 5, a longer line changed it by 0.016 eV (1%) on average. In 29 random cases, two searches from different seeds, one twice as wide and neither with exchanges of atoms, gave main values within 0.05 eV in 25. For a vacancy and an interstitial in SiC they differed by 0.6 and 0.7 eV (19 and 66%). In 6 cases the energy at some charge differed by over 0.1 eV, so the other charges and the levels are less sure. On 67 bindings in 14 semiconductors, r²SCAN in VASP differed by 0.024 eV (2%) on average, and at most by 0.18 eV (43%), for Cu in InP. That leaves out five in which VASP ended in another spin state, and those in which it gave no value. In 58 tests of r²SCAN, PBEsol and RPBE on small cells, these settings gave forces within 0.5% of those at 600 eV with the default cores.", "doubts": ["A charged defect's binding here includes the electrostatic potential of a charged line, which depends on the distance to the other core, and in a real crystal on its screening.", "Some of these results are doubtful; see the notes after them."], "charge": {"at_the_core": 1, "in_the_perfect_crystal": 1}, "binding_energy_eV": {"r²SCAN": -0.13, "HSE06": -0.15, "dielectric-dependent r²SCAN hybrid": -0.16}, "agreement": "All find repulsion. They span 0.03 eV, or 20% of their mean size.", "by_charge": {"+3": {"r²SCAN at the core": "leaves holes in a band", "r²SCAN in the perfect crystal": "leaves holes in a band"}, "+1": {"r²SCAN at the core": "5 Se + 6 Zn at 2.57–3.19 Å, 0.0 μB", "r²SCAN in the perfect crystal": "4 Se + 6 Zn at 2.47–2.93 Å, 0.0 μB", "binding_eV": {"r²SCAN": -0.13, "HSE06": -0.15}}, "0": {"r²SCAN at the core": "4 Se + 4 Zn at 2.57–3.19 Å, 1.0 μB", "r²SCAN in the perfect crystal": "leaves electrons in a band"}, "−1": {"r²SCAN at the core": "4 Se + 3 Zn at 2.52–3.08 Å, 0.0 μB", "r²SCAN in the perfect crystal": "leaves electrons in a band"}, "−3": {"r²SCAN at the core": "4 Se + 5 Zn at 2.76–3.38 Å, 0.0 μB, but not stable while the clean core is neutral, so the core itself may hold these carriers", "r²SCAN in the perfect crystal": "not calculated"}}, "charge_levels": {"about": "Transitions between the charges that count, in eV above the perfect crystal's valence edge, so with no shallow, hydrogen-like ones. HSE06 has only the charges that r²SCAN makes stable, or nearly so, in or near its gap, at the core or in the crystal. The core's are given only within the window in which the clean core stays neutral, as judged by the clean array's bands and by opening or forming a bond to trap two carriers, with like trials of one.", "r²SCAN": {"crystal's_gap": 1.88, "in_the_perfect_crystal": "none found", "window": [0.57, 1.56], "at_the_core": {"+1/−1": 1.27}, "binding_eV_with_the_Fermi_level_at_the_window's_ends": [-0.13, 0.45]}, "HSE06": {"crystal's_gap": 2.42, "in_the_perfect_crystal": "none found", "window": [0.62, 2.0], "at_the_core": {"+1/−1": 1.71}, "binding_eV_with_the_Fermi_level_at_the_window's_ends": [-0.15, 0.43]}}, "by_place": {"about": "r²SCAN's binding at each unlike place that it relaxed, with the charge +1 there and in the perfect crystal.", "columns": ["x from the core's middle (Å)", "y", "the clean site's volume (% over the crystal's)", "nearest atoms", "binding (eV)"], "rows": [[8.0, 1.2, 0.5, "5 Se + 6 Zn at 2.57–3.19 Å", -0.13], [-2.9, -5.0, 2.0, "4 Se + 6 Zn at 2.47–2.98 Å", -0.22], [4.3, -2.2, 2.3, "5 Se + 5 Zn at 2.60–3.22 Å", -0.33], [1.8, -5.9, 1.6, "4 Zn + 6 Se at 2.61–2.92 Å", -0.4], [-2.3, 1.6, -0.6, "4 Se + 5 Zn at 2.44–2.99 Å", -0.47], [-0.5, -1.7, 5.0, "4 Se + 3 Zn at 2.48–3.01 Å", -0.52]]}, "structures_in_r²SCAN": {"about": "Of the main states. Atoms are given in Å from the guest, with z along the line, and at the core y normal to {111}. The crystal's nearest neighbours are 2.45 Å apart. An interstitial's clean site is the six nearest atoms of the clean cell. A Löwdin charge depends on its basis, and suits only a comparison of the two places.", "clean_core": {"period_ang": 4.01, "in_8.01_ang_of_line": {"rings_of_3_4_5_or_7_atoms": {}, "atoms_without_their_four_usual_neighbours": {"Zn bonded to 3 Se": 2}}, "shortest_and_longest_bonds_ang": {"Zn–Se": [2.36, 2.52]}, "least_and_greatest_bond_angle_deg": [94, 125]}, "at_the_core": {"ang_from_the_core's_middle": 8.1, "side": "the extra half-plane's (compressed)", "clean_site's_Voronoi_volume_percent_over_the_crystal's": 0.5, "electron's_potential_energy_at_the_clean_site_over_the_far_atoms'_eV": -0.1, "nearest_atoms": "5 Se + 6 Zn at 2.57–3.19 Å", "host_atoms_that_moved_over_0.3_bonds": 0, "Lowdin_charge_e": 0.6, "moment_added_to_the_cell_muB": 0.0, "charge_correction_eV": 0.08, "atoms": ["Li 0.00 0.00 0.00", "Se -1.15 1.18 -1.97", "Se 2.31 1.17 -0.04", "Se -1.15 1.16 2.03", "Zn 2.29 -1.35 -0.23", "Zn -1.39 -1.34 1.95", "Se 0.95 -2.08 1.76", "Zn -1.36 -1.30 -2.25", "Zn -2.31 2.08 0.05", "Zn 1.21 2.05 2.02", "Zn 1.21 2.06 -2.07", "Se 0.96 -2.09 -2.21", "Se -2.48 -2.10 -0.18"]}, "in_the_perfect_crystal": {"nearest_atoms": "4 Se + 6 Zn at 2.47–2.93 Å", "host_atoms_that_moved_over_0.3_bonds": 0, "Lowdin_charge_e": 0.6, "moment_added_to_the_cell_muB": 0.0, "charge_correction_eV": 0.08, "atoms": ["Li 0.00 0.00 0.00", "Se 0.00 -2.47 0.00", "Se -1.17 0.83 -2.02", "Se 2.33 0.82 0.00", "Se -1.17 0.83 2.02", "Zn 1.19 1.69 -2.06", "Zn -1.20 -1.69 -2.07", "Zn 2.39 -1.69 0.00", "Zn 1.19 1.69 2.07", "Zn -1.20 -1.69 2.07", "Zn -2.39 1.69 0.00"]}}, "notes_on_the_results": {"doubts": ["The defect is hardly bound or is repelled, so the value is only that of the best place tried, 8 Å from the core's middle, and would tend to zero farther out."]}, "run_times": ["r²SCAN relaxation of the host alone in the dipole's cell, with a search for lower electronic states, in our DFT code (576 atoms): 45 s on one H100.", "a search of a defect's sites and shapes, with the learned potential PET-MAD, 2 runs (576 atoms): 360 to 489 s each on 16 vCPUs (Intel Xeon).", "r²SCAN relaxation of the defect in the dipole's cell, with a search for lower electronic states, in our DFT code, 24 runs (577 atoms): 43 to 273 s each on one H100.", "relaxations with a learned potential, and not DFT, 13 runs (577 atoms): 4 to 18 s each on one shared H100.", "r²SCAN relaxation of the host after the guest has left, in the dipole's cell, with a search for lower electronic states, in our DFT code, 4 runs (576 atoms): 55 to 61 s each on one H100.", "HSE06 single point of the defect in the dipole's cell, with a search for lower electronic states, in our DFT code, 4 runs (577 atoms): 99 to 107 s each on one H100.", "HSE06 single point of the host alone in the dipole's cell, with a search for lower electronic states, in our DFT code (576 atoms): 102 s on one H100.", "r²SCAN relaxation of carriers that the clean core traps, in the dipole's cell, with a search for lower electronic states, in our DFT code, 6 runs (576 atoms): 46 to 294 s each on one H100.", "HSE06 single point of carriers that the clean core traps, in the dipole's cell, with a search for lower electronic states, in our DFT code (576 atoms): 100 s on one H100.", "dielectric-dependent r²SCAN hybrid single point of the defect in the dipole's cell, with a search for lower electronic states, in our DFT code (577 atoms): 131 s on one H100.", "dielectric-dependent r²SCAN hybrid single point of the host alone in the dipole's cell, with a search for lower electronic states, in our DFT code (576 atoms): 134 s on one H100.", "r²SCAN relaxation of the host alone in the perfect supercell, with a search for lower electronic states, in our DFT code (576 atoms): 46 s on one H100.", "r²SCAN relaxation of the defect in the perfect supercell, with a search for lower electronic states, in our DFT code, 6 runs (577 atoms): 44 to 54 s each on one H100.", "HSE06 single point of the defect in the perfect supercell, with a search for lower electronic states, in our DFT code (577 atoms): 101 s on one H100.", "HSE06 single point of the host alone in the perfect supercell, with a search for lower electronic states, in our DFT code (576 atoms): 96 s on one H100.", "dielectric-dependent r²SCAN hybrid single point of the defect in the perfect supercell, with a search for lower electronic states, in our DFT code (577 atoms): 135 s on one H100.", "dielectric-dependent r²SCAN hybrid single point of the host alone in the perfect supercell, with a search for lower electronic states, in our DFT code (576 atoms): 143 s on one H100."]}